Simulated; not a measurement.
{"formula": "Hf3ZrO8", "space_group": "P-1", "property": "point defect", "of": {"defect": "F on O's site", "site": ["O", "2i", 0.4289, 0.3458, 0.8335]}, "method": {"name": "r²SCAN supercell at one k-point, searched from several starting structures in PBEsol, relaxed in VASP, given its energies by single points in our DFT code, corrected for its size, and set against HSE06's band edges", "program": "VASP 6.6.1 for the supercells' structures, with our DFT code for their energies, our DFT code for the band edges and the permittivity, and pydefect 0.10.1 for the correction", "known_error": "Twenty donors' levels were 0.15 eV from measured ones on average, but the seven deeper than 0.1 eV were 0.4 off and the worst 1.4; formation energies were 0.5 eV off for Schottky and Frenkel pairs, nearly all in halides, and a like calculation of neutral oxygen vacancies was 0.8 eV off. All those tests but the oxygen vacancies' had VASP's energies for the supercells, and not our DFT code's. The cells weren't relaxed again in our DFT code, which would usually change the energies only slightly. A capture's relaxation and emission peak are more sensitive to that."}, "notes": ["The remaining notes are on the crystal's structure and ground state.", "The gap in r²SCAN is typically 20 to 30% too narrow, by our tests."], "caution": "Some of these results are doubtful; see the notes after them.", "structure": {"cell": {"a": 5.124, "b": 5.304, "c": 10.385, "alpha": 89.94, "beta": 89.92, "gamma": 80.54}, "sites": [["Hf", "2i", 0.2232, 0.2082, 0.4791], ["Hf", "2i", 0.2236, 0.2084, 0.9794], ["Hf", "2i", 0.2244, 0.7089, 0.7712], ["Zr", "2i", 0.224, 0.7088, 0.2711], ["O", "2i", 0.0497, 0.9791, 0.1281], ["O", "2i", 0.0504, 0.4769, 0.1206], ["O", "2i", 0.0526, 0.9777, 0.6284], ["O", "2i", 0.0536, 0.4797, 0.6207], ["O", "2i", 0.4289, 0.3458, 0.8335], ["O", "2i", 0.4303, 0.342, 0.3333], ["O", "2i", 0.4306, 0.844, 0.4175], ["O", "2i", 0.4314, 0.8451, 0.9164]], "relaxed_in": "r²SCAN", "starting_structure": "an ordered model of a disordered alloy, made by putting other elements into a structure from the Materials Project or the Crystallography Open Database and relaxing it with the learned potential PET-OMat"}, "values": {"host_band_gap_eV": 5.51, "stable_charges": [1, 0], "further_charges_may_be_stable": true, "transition_levels": [{"charges": "+1/0", "above_valence_band_eV": 4.87, "below_conduction_band_eV": 0.65, "kind": "electron localised at the defect"}], "formation_energy_with_fermi_level_at_valence_band_top_eV": {"+1": -4.11, "0": 0.75}, "formation_energy_with_fermi_level_in_mid_gap_eV": -1.36, "growth_for_these_energies": {"favours_the_defect": "most", "chemical_potentials_from_elements_at_0_K_eV": {"F": -4.96, "O": -5.42}, "in_equilibrium_with": ["solid HfO₂ from the Materials Project", "solid ZrF₄ from the Materials Project", "solid ZrO (structure by analogy)"]}, "unpaired_electrons": {"+1": 0, "0": 1}, "capture_of_a_carrier": {"charge_before": 0, "captures": "hole", "zero_phonon_line_eV": 4.87, "relaxation_energy_eV": 0.78, "mean_phonon_energy_meV": 72, "huang_rhys_factor": 10.9, "classical_barrier_to_nonradiative_capture_eV": 5.34, "emission_peak_if_radiative_eV": 4.08, "emission_width_at_300_K_eV": 0.59}}, "ground_state": {"method": "r²SCAN", "program": "our DFT code", "energy_above_hull_meV_per_atom": 0, "magnetic_order": "none"}, "notes_on_the_results": {"notes": ["Charges from +1 to −1 were calculated, in a supercell of 96 atoms whose images lie 10.6 Å apart. There, at one mean-value k-point, away from Γ, VASP relaxed ten defect structures with PBEsol, and then, with r²SCAN, the best at each charge that the defect held. A relaxation stops, often at its first step in the second functional, once it is predicted to gain under 4 meV more in the first or 8 meV in the second, and that gain is counted. One that runs out of steps may have up to 50 meV left. The size correction (after Kumagai and Oba) uses a static permittivity of 15 to 21 by axis. Of three sites it is on the one that is lowest at a charge of +1, by 0.45 and 0.48 eV in PBEsol. Its other charges were started only there, and on another site its levels may differ. Of the eight sites that O has, only three were calculated.", "Aligned by the mean electrostatic potential, HSE06's valence-band top lies 0.69 eV below r²SCAN's, and its conduction-band bottom 0.42 eV above r²SCAN's, whose gap is 4.40 eV with the supercell's settings. These values leave out spin–orbit coupling, which hardly changes the ground state's gap. Unless it is said below, a deep level stays put while those edges move, so its depth changes by that edge's shift.", "The formation energies and levels are from single points in our DFT code with r²SCAN, at the same k-point, on the structures that VASP relaxed: the perfect cell's and the defect's at a charge of +1, and also as the trapped electron distorts it. The elements' energies are our DFT code's too, as the chemical potentials are. The structures, the spins, the orbitals that decide which states count and the relaxation that follows a capture are VASP's. So are r²SCAN's own gap and band edges above, and the energy by which the perfect crystal traps a carrier, which therefore compares only roughly with the energies here.", "At the level (+1/0) the electron is localised on a single Zr (one with 1 F and 6 O neighbours). Its energy is taken from the orbital that it fills, in the distorted cell with that orbital empty, since r²SCAN would spread it out, and moves with the conduction-band bottom from r²SCAN to HSE06. It isn't known whether the defect can turn negative, since no starting structure put a second electron into the first one's distortion.", "At a charge of +1, it has 2 Hf at 2.17 to 2.27 Å, 1 Zr at 2.18 Å and 2 O at 2.46 to 2.56 Å, where O had 2 Hf at 2.04 to 2.14 Å, 1 Zr at 2.06 Å and 2 O at 2.53 to 2.58 Å. At a charge of 0 the defect has the localised electron. 62% of its orbital is on one Zr, with 6% on one Hf nearby. The Zr's 6 bonds to O, of 2.05 to 2.24 Å, change by between −0.01 and +0.10 Å, and its bond to F, of 2.18 Å, lengthens by 0.04 Å.", "At a charge of 0 the defect can capture a hole from the valence-band top, which frees 4.87 eV. The atoms then move, by 1.6 amu^½ Å in mass-weighted distance, and give 0.78 eV to phonons, so the emission peaks at 4.08 eV. Of that relaxation, 0.27 eV is the correction for the cell's size, mostly for the ions' polarisation beyond it. The motion and its forces are only those within the cell. By the forces that set off that motion, the phonons' mean energy is 72 meV, and so the Huang–Rhys factor is 11. That makes the band 0.56 eV wide at half its height in the cold, and 0.59 eV at 300 K. The two states' parabolas cross 5.3 eV up, which is the classical barrier to capture without light. Any error in HSE06's gap passes into these energies. Stiff modes rule the phonons' mean energy, so the Huang–Rhys factor is a lower bound. The hole is taken from its band's edge, though by this method it first traps itself in this crystal, by 0.39 eV, which would lower the zero-phonon line by as much. In our tests in GaN, this method's emission peaks were 0.15 to 0.9 eV too low.", "At a charge of −1 the extra electrons spread widely from each of the search's usual starting structures that settled in PBEsol, whose conduction band lies too low. So four distorted starting structures were relaxed again at a k-point where that band lies 0.16 eV higher. None gave a settled structure with those electrons localised in the gap. A DX centre isn't ruled out.", "By this method an electron also traps itself in the perfect crystal, by 0.29 eV, so no more than the rest of its depth binds it to the defect.", "F₂ and O₂ are taken as no richer than at 1000 K and 1 bar, and all else is at 0 K. With the Fermi level less than 4.11 eV above the valence-band top its energy is below zero, so it would form until it had pushed the Fermi level back.", "Only the nearest neighbours are listed, so longer bonds may be left out. HSE06 often makes so wide a gap too narrow, by a few tenths of an eV or, in the widest, by over 2 eV, so levels may lie further from one edge or both than is given, and one just inside the true gap may be missed. The edges' error also passes into the formation energies of charged states, and of those with a shallow or localised carrier."]}, "run_times": {"this_property": ["Our DFT code, r²SCAN single point, 4 runs: from 18 s (24 atoms, 40 k-points) to 56 s (96 atoms, 1 k-point, charged cell) on 4 vCPUs, summing to 2.5 min.", "Our DFT code, HSE06 single point with band energies (24 atoms, 18 k-points, bands at 2 k-points): 1.8 min on 16 vCPUs (AMD EPYC).", "Our DFT code, r²SCAN single point with band energies (24 atoms, 72 k-points, bands at 4 k-points): 12 s on 16 vCPUs (AMD EPYC).", "Our DFT code, r²SCAN single point with band energies (24 atoms, 72 k-points, bands at 14 k-points): 79 s on 4 vCPUs (Intel Xeon).", "Our DFT code, r²SCAN DFPT Γ-point phonons, permittivity and Born charges with their ground state (24 atoms, 40 k-points, further k-points of its own for the field's response): 94 s on 16 vCPUs (AMD EPYC).", "pydefect, finite-size charge corrections, 17 runs: 2 to 4 s each on 4 vCPUs, summing to 48 s.", "Its runs, timed or not, include those on the perfect crystal, and any on an element, but not those behind its hull of competing phases."]}}